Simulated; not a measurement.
{"formula": "BaSb2", "space_group": "Pc", "property": "orbital make-up of the electronic states", "method": {"name": "r²SCAN+rVV10, with Löwdin's projections of the states", "program": "our DFT code", "known_error": "In our tests on 61 crystals, our DFT code and VASP agreed within 0.05 eV on a centre and 1 point on a share nine times in ten, but another choice of orbitals often changes a share by 10 to 60% of itself, and typically moves a centre by 0.1 eV, or by 0.3 for an early metal's d and 0.7 for a metal's p."}, "notes": ["Our DFT code projects the states on free atoms' orbitals, made orthogonal by Löwdin's method, and our own script averages over energy, so counts and shares are approximate.", "A shell's centre is the mean energy of the middle 80% of its filled states, over all its element's atoms, and its marks are the means around their 10% and 90% points. Its count includes its share of the bonds, so a formally empty shell has one too.", "Energies are from the valence-band top, and states are counted down to −17 eV. A shell may have gaps between its marks, so its centre is a mean and needn't be a level. Weight in a distant band can pull a mark far out, and the centre too.", "The shares of the highest filled and the lowest empty state are means over any states that are degenerate with them. Those within 0.3 eV can differ, since a flatter band nearby can outweigh that state.", "The rest of the states lies in shells that aren't named, such as most elements' outer s, or in no orbital, as between the atoms. Most metals' empty p shells aren't projected on, so their neighbours' counts and shares take in part of that weight.", "The empty d shell of Ba is projected on for the shares, and not for the counts.", "The d shell of Ba is wide enough to take in part of the neighbours' states, so its weight in the filled states can be too high.", "These states are calculated without spin–orbit coupling, which would split Ba 5p and Sb 5p."], "caution": "The crystal's structure or ground state is in some doubt; see the notes after the results.", "values": {"filled_shells": {"Ba 5p": {"electrons_per_atom": 6.0, "centre_eV": -13.79, "lower_mark_eV": -14.1, "upper_mark_eV": -13.4}, "Sb 5s": {"electrons_per_atom": 1.8, "centre_eV": -8.95, "lower_mark_eV": -10.9, "upper_mark_eV": -5.2}, "Sb 5p": {"electrons_per_atom": 3.8, "centre_eV": -2.25, "lower_mark_eV": -5.9, "upper_mark_eV": -0.5}}, "shares_within_0.3_eV_of_the_valence_band_top_percent": {"Sb 5p": 76, "Ba 5d": 18, "Sb 5s": 2, "the rest": 4}, "shares_within_0.3_eV_of_the_conduction_band_bottom_percent": {"Sb 5p": 56, "Ba 5d": 28, "Sb 5s": 9, "the rest": 8}, "shares_of_the_highest_filled_state_percent": {"Sb 5p": 78, "Ba 5d": 17, "Sb 5s": 1, "the rest": 4}, "shares_of_the_lowest_empty_state_percent": {"Sb 5p": 53, "Ba 5d": 30, "Sb 5s": 8, "the rest": 9}}, "structure": {"cell": {"a": 7.076, "b": 13.582, "c": 8.783, "beta": 128.5}, "sites": [["Ba", "2a", 0, 0.0705, 0], ["Ba", "2a", 0.305, 0.2165, 0.6606], ["Ba", "2a", 0.6082, 0.4301, 0.212], ["Sb", "2a", 0.0335, 0.3955, 0.7437], ["Sb", "2a", 0.1974, 0.4053, 0.3285], ["Sb", "2a", 0.4582, 0.0039, 0.9805], ["Sb", "2a", 0.6985, 0.1709, 0.5193], ["Sb", "2a", 0.737, 0.1684, 0.2057], ["Sb", "2a", 0.8619, 0.3327, 0.9495]], "relaxed_in": "r²SCAN+rVV10", "starting_structure": "a guess, made by putting other elements into another crystal's structure, and relaxing or resizing it with learned potentials"}, "ground_state": {"method": "r²SCAN+rVV10", "program": "our DFT code", "energy_above_hull_meV_per_atom": 48, "magnetic_order": "none"}, "notes_on_the_results": {"notes": ["The highest energy at which Ba 5p holds most of the states is −13.46 eV, and the next band begins 2.05 eV above that.", "The remaining notes are on the crystal's structure and ground state.", "The crystal lies 48 meV per atom above another structure of this formula, a measured one (COD 8100903) in space group P2_1/m.", "In r²SCAN+rVV10, a gap as narrow as this crystal's is often half the real one, or less."]}, "run_times": {"this_property": ["Our DFT code, r²SCAN+rVV10 single point with density of states, 2 runs (18 atoms, 75 k-points, 256-point k-mesh for the density of states): 1.8 to 6.7 min each on 16 vCPUs.", "Of these, the runs added for the analysis of the shells (methods run: r²SCAN+rVV10) used 28 vCPU-minutes.", "Of these, the runs added for the analysis of the band edges (methods run: r²SCAN+rVV10) used 1.8 vCPU-hours.", "A calculation may also rest on runs that weren't added for it."]}}